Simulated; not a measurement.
{"material": "WIr on ZnS(110)", "family": "metallic compounds on III–V and II–VI semiconductors", "design": {"semiconductor": "ZnS", "face": "(110)", "contact": "WIr"}, "name": "WIr on ZnS(110)", "semiconductor": "ZnS", "semiconductor_face": "(110)", "contact": "WIr", "contact_structure": "relaxed from COD 1523681", "contact_space_group": "Pmma", "spin": "none, so any magnetic order is left out", "terminating_element": null, "segregated_element": null, "method": "Periodic cells of alternating semiconductor and contact, each with two interfaces and its own orientation of the contact, which takes the strain. The learned potential PET-MAD chose each cell's endings and arrangement. Our DFT code then relaxed all but the semiconductor's middle in r²SCAN (PAW, 480 eV). A barrier joins r²SCAN's Fermi level to the bulk's HSE06 band edges through the electrostatic potential in that middle, with spin–orbit coupling in the valence edge. It and the interface energy are means of the cell's two interfaces. The interface energy is against the bulk semiconductor and the strained contact, whose strain energy is the learned potential's, at the chemical potentials given, and against the pure element for any added atoms. A relaxation has settled once its forces are under 0.12 eV/Å and the next step promises under 0.03 eV, or once they are under 0.35 eV/Å and two steps have gained under 0.03 eV.", "check_against_measurements": {"summary": "This method failed its comparison with measurements on such contacts. Against 47 published barriers of cleanly laid contacts on III–V crystals, nearly all pure metals and two on an antimony-covered face, it was 0.30 eV off (root mean square), and 0.19 eV too low on average. The difference between two contacts on one crystal was 0.22 eV off, which is worse than the 0.17 eV of predicting none, though the difference between two semiconductors under one metal did beat that. These compounds, the ordered alloys and interface energies are unchecked. So these values are this method's, and aren't known to be a real contact's.", "properties": {}}, "notes": ["every interface is clean and at 0 K; the search lets the outer 3 to 4 Å of each crystal mix, which for a reactive metal can take up most or all of the contact, as that may be only 11 Å thick", "the search is short and can miss the lowest arrangement, and the barriers have no image lowering or band bending", "the k-mesh is shifted to leave out the zone's centre, so states at a band's very edge aren't sampled; a negative barrier means that the Fermi level lies in the band, and its size is rough", "VASP supplied the band edges' small steps from the k-mesh to the true extrema, and the spin–orbit shift", "the comparison with measurements above has no II–VI crystal; in a separate one, electron barriers on ZnS, ZnTe and CdTe were nearly 0.4 eV too low"], "caution": "Some of these results are doubtful; see the notes after them.", "electron_barrier_eV": 1.46, "hole_barrier_eV": 1.9, "hse06_band_gap_eV": 3.36, "interface_energy_J_per_m2": 1.82, "values_are": "means over the cells", "cells_without_a_result": 0, "barrier_standard_error_eV": 0.1, "barrier_standard_error_is": "from the difference between a cell's two interfaces", "chemical_potentials_against_the_elements_eV": {"Zn": -0.98, "S": -0.98, "W": -0.3, "Ir": -0.3}, "cells": [{"contact_face": "(111)", "contact_strains_percent": [0.8, -3.6], "area_angstrom2": 82.1, "formula": "Ir36S62W36Zn55", "electron_barrier_eV": 1.6, "hole_barrier_eV": 1.76, "interface_energy_J_per_m2": 1.68, "rough_electron_barriers_at_the_semiconductors_upper_and_lower_faces_from_the_field_in_its_middle_eV": [1.32, 1.88], "k_mesh": [4, 2, 1], "largest_force_eV_per_angstrom": 0.066, "relaxation_settled": true, "thickest_mixed_layer_angstrom": 0.0, "contact_atoms": 72, "contact_atoms_over_3.6_angstrom_from_the_semiconductors": 47, "structure_from_the_learned_potential": {"lattice_angstrom": [[3.81, 5.388, 0.0], [-11.43, 5.388, 0.0], [-3.3, 4.718, 41.715]], "species": ["W", "Ir", "W", "Ir", "W", "Ir", "Ir", "Ir", "W", "Ir", "W", "W", "Ir", "Ir", "W", "Ir", "W", "W", "Ir", "W", "W", "Ir", "Ir", "W", "S", "S", "S", "S", "S", "Zn", "S", "S", "S", "Zn", "Zn", "S", "Zn", "Zn", "Zn", "S", "S", "Zn", "S", "S", "Zn", "Zn", "Zn", "Zn", "Zn", "Zn", "S", "S", "S", "S", "S", "S", "S", "S", "Zn", "Zn", "Zn", "Zn", "S", "S", "S", "S", "Zn", "Zn", "Zn", "Zn", "S", "S", "S", "S", "Zn", "Zn", "Zn", "Zn", "S", "S", "S", "S", "Zn", "Zn", "Zn", "Zn", "S", "S", "S", "S", "Zn", "Zn", "Zn", "Zn", "S", "S", "S", "S", "Zn", "Zn", "Zn", "Zn", "S", "S", "S", "S", "Zn", "Zn", "Zn", "Zn", "S", "S", "S", "S", "Zn", "Zn", "Zn", "Zn", "Zn", "Zn", "Zn", "Zn", "S", "S", "S", "S", "Zn", "Zn", "S", "S", "Zn", "Zn", "S", "S", "Zn", "S", "Zn", "S", "S", "S", "S", "W", "Ir", "Ir", "W", "Ir", "W", "W", "W", "Ir", "W", "Ir", "Ir", "W", "W", "W", "Ir", "Ir", "Ir", "Ir", "W", "Ir", "W", "W", "Ir", "W", "W", "W", "Ir", "Ir", "Ir", "W", "W", "W", "Ir", "Ir", "Ir", "W", "W", "W", "Ir", "Ir", "Ir", "W", "W", "W", "Ir", "Ir", "Ir"], "cartesian_positions_angstrom": [[3.569, 5.359, -17.758], [-2.097, 8.042, -17.738], [-6.555, 5.379, -17.744], [-0.818, 2.64, -17.692], [-1.505, 5.373, -17.7], [-7.174, 8.031, -17.689], [-9.111, 4.74, -17.491], [-4.019, 4.687, -17.426], [-4.646, 7.353, -17.448], [1.025, 4.685, -17.4], [-9.693, 7.35, -17.402], [-3.366, 1.96, -17.387], [-8.531, 9.14, -15.688], [-7.325, 3.813, -15.684], [-2.888, 6.444, -15.64], [-2.25, 3.728, -15.56], [-1.552, 1.011, -15.557], [-7.94, 6.47, -15.418], [-10.464, 5.594, -15.366], [-4.877, 3.025, -15.385], [-5.958, 8.458, -15.371], [-0.338, 5.722, -15.279], [-5.385, 5.66, -15.272], [0.384, 2.996, -15.259], [1.437, 4.794, -13.959], [-9.654, 7.012, -13.749], [-1.42, 2.513, -13.72], [-1.626, 6.909, -13.576], [-6.352, 6.976, -13.568], [-3.661, 4.805, -13.555], [-7.641, 4.039, -11.646], [-7.644, 9.53, -11.552], [-3.792, 4.052, -11.412], [-1.964, 8.187, -11.344], [-5.772, 8.27, -11.313], [0.03, 4.179, -11.312], [-1.79, 2.893, -11.182], [1.918, 2.951, -11.106], [-7.622, 5.286, -9.686], [-5.755, 6.721, -9.585], [-9.503, 6.688, -9.528], [-7.614, 10.741, -9.601], [-1.896, 6.767, -9.525], [-1.882, 1.363, -9.489], [-3.816, 5.463, -9.516], [0.016, 5.418, -9.431], [-5.731, 8.065, -7.652], [-9.508, 8.052, -7.618], [-1.883, 2.724, -7.594], [-1.919, 8.118, -7.614], [-7.64, 4.045, -7.668], [-3.805, 4.065, -7.638], [-7.624, 9.428, -7.641], [0.027, 4.047, -7.554], [-5.722, 6.734, -5.727], [-1.904, 6.748, -5.72], [-9.524, 6.723, -5.706], [-1.897, 1.354, -5.706], [-7.623, 5.372, -5.738], [-3.811, 5.397, -5.714], [0.0, -0.012, -5.728], [0.006, 5.409, -5.683], [-7.62, 4.041, -3.81], [-3.81, 4.041, -3.81], [-7.62, 9.429, -3.81], [0.0, 4.041, -3.81], [-5.715, 8.082, -3.81], [-5.715, 2.694, -3.81], [-9.525, 8.082, -3.81], [-1.905, 2.694, -3.81], [-5.715, 6.735, -1.905], [-1.905, 6.735, -1.905], [-9.525, 6.735, -1.905], [-1.905, 1.347, -1.905], [-7.62, 5.388, -1.905], [-3.81, 5.388, -1.905], [0.0, 0.0, -1.905], [0.0, 5.388, -1.905], [-7.62, 4.041, 0.0], [-3.81, 4.041, 0.0], [-7.62, 9.429, 0.0], [0.0, 4.041, 0.0], [-5.715, 8.082, 0.0], [-5.715, 2.694, 0.0], [-9.525, 8.082, 0.0], [-1.905, 2.694, 0.0], [-5.715, 6.735, 1.905], [-1.905, 6.735, 1.905], [-9.525, 6.735, 1.905], [-1.905, 1.347, 1.905], [-7.62, 5.388, 1.905], [-3.81, 5.388, 1.905], [0.0, 0.0, 1.905], [0.0, 5.388, 1.905], [-7.62, 4.041, 3.81], [-3.81, 4.041, 3.81], [-7.62, 9.429, 3.81], [0.0, 4.041, 3.81], [-5.715, 8.082, 3.81], [-5.715, 2.694, 3.81], [1.905, 2.694, 3.81], [-1.905, 2.694, 3.81], [-5.717, 6.747, 5.731], [-1.904, 6.726, 5.704], [-9.521, 6.742, 5.73], [-1.91, 1.335, 5.724], [-7.616, 5.387, 5.714], [-3.817, 5.397, 5.689], [0.005, 0.002, 5.703], [-0.005, 5.37, 5.721], [-3.814, 4.042, 7.577], [-7.609, 9.445, 7.628], [-7.613, 4.053, 7.634], [-0.017, 4.025, 7.654], [-1.903, 8.083, 7.587], [-9.515, 8.098, 7.624], [-5.702, 8.085, 7.647], [-1.93, 2.678, 7.626], [-3.825, 5.386, 9.481], [-7.588, 10.831, 9.492], [-0.036, 5.379, 9.554], [-7.616, 5.341, 9.594], [-1.915, 6.734, 9.504], [-9.492, 6.756, 9.55], [-1.923, 1.301, 9.552], [-5.727, 6.743, 9.563], [-5.743, 3.028, 11.056], [-2.057, 2.772, 11.311], [-3.824, 4.142, 11.373], [-7.549, 9.443, 11.379], [-9.474, 8.134, 11.391], [-5.574, 8.13, 11.41], [-0.03, 3.953, 11.458], [-7.623, 4.151, 11.554], [-7.459, 10.109, 13.514], [-9.076, 7.322, 13.663], [-0.307, 4.25, 13.706], [-2.368, 2.015, 13.698], [-2.546, 6.391, 13.787], [-5.736, 7.322, 13.806], [-5.415, 4.161, 14.078], [-4.345, 5.945, 15.358], [1.416, 3.26, 15.4], [-3.63, 3.209, 15.405], [-9.409, 5.858, 15.495], [-4.923, 8.708, 15.477], [0.891, 5.921, 15.518], [-7.454, 7.84, 15.534], [-2.41, 7.907, 15.66], [-1.727, 5.211, 15.672], [-1.083, 2.492, 15.747], [3.342, 5.165, 15.802], [-6.861, 5.174, 15.802], [-0.601, 6.972, 17.502], [-5.695, 6.974, 17.511], [0.684, 1.575, 17.557], [-4.991, 4.24, 17.522], [0.052, 4.244, 17.538], [-6.294, 9.585, 17.592], [-8.216, 6.287, 17.816], [-2.464, 3.557, 17.817], [-3.148, 6.285, 17.802], [-8.842, 8.938, 17.852], [-3.725, 8.955, 17.864], [1.943, 6.277, 17.868], [-0.715, 2.614, 19.699], [-7.063, 7.991, 19.716], [-1.976, 7.99, 19.684], [-7.693, 10.666, 19.701], [-6.419, 5.292, 19.683], [-1.354, 5.289, 19.682], [-8.95, 4.611, 19.999], [-3.883, 4.614, 19.984], [1.196, 4.604, 19.983], [-9.602, 7.317, 20.001], [-4.523, 7.321, 19.988], [-3.264, 1.94, 19.987], [-2.128, 3.65, 21.825], [-8.466, 9.049, 21.845], [-7.196, 3.651, 21.846], [-1.475, 0.943, 21.832], [-7.818, 6.325, 21.856], [-2.744, 6.328, 21.844], [-10.362, 5.644, 22.127], [-5.295, 5.661, 22.142], [-0.201, 5.658, 22.11], [0.425, 2.978, 22.134], [-5.916, 8.358, 22.15], [-4.662, 2.968, 22.155]]}, "structure_relaxed_in_r2scan": {"lattice_angstrom": [[3.81, 5.388, 0.0], [-11.43, 5.388, 0.0], [-3.253, 4.638, 41.681]], "species": ["W", "Ir", "W", "Ir", "W", "Ir", "Ir", "Ir", "W", "Ir", "W", "W", "Ir", "Ir", "W", "Ir", "W", "W", "Ir", "W", "W", "Ir", "Ir", "W", "S", "S", "S", "S", "S", "Zn", "S", "S", "S", "Zn", "Zn", "S", "Zn", "Zn", "Zn", "S", "S", "Zn", "S", "S", "Zn", "Zn", "Zn", "Zn", "Zn", "Zn", "S", "S", "S", "S", "S", "S", "S", "S", "Zn", "Zn", "Zn", "Zn", "S", "S", "S", "S", "Zn", "Zn", "Zn", "Zn", "S", "S", "S", "S", "Zn", "Zn", "Zn", "Zn", "S", "S", "S", "S", "Zn", "Zn", "Zn", "Zn", "S", "S", "S", "S", "Zn", "Zn", "Zn", "Zn", "S", "S", "S", "S", "Zn", "Zn", "Zn", "Zn", "S", "S", "S", "S", "Zn", "Zn", "Zn", "Zn", "S", "S", "S", "S", "Zn", "Zn", "Zn", "Zn", "Zn", "Zn", "Zn", "Zn", "S", "S", "S", "S", "Zn", "Zn", "S", "S", "Zn", "Zn", "S", "S", "Zn", "S", "Zn", "S", "S", "S", "S", "W", "Ir", "Ir", "W", "Ir", "W", "W", "W", "Ir", "W", "Ir", "Ir", "W", "W", "W", "Ir", "Ir", "Ir", "Ir", "W", "Ir", "W", "W", "Ir", "W", "W", "W", "Ir", "Ir", "Ir", "W", "W", "W", "Ir", "Ir", "Ir", "W", "W", "W", "Ir", "Ir", "Ir", "W", "W", "W", "Ir", "Ir", "Ir"], "cartesian_positions_angstrom": [[3.574, 5.387, -17.788], [-2.091, 8.072, -17.728], [-6.57, 5.401, -17.744], [-0.816, 2.67, -17.689], [-1.508, 5.404, -17.694], [-7.164, 8.042, -17.69], [-9.132, 4.739, -17.498], [-4.031, 4.708, -17.44], [-4.647, 7.364, -17.415], [1.027, 4.693, -17.432], [-9.705, 7.37, -17.377], [-3.376, 1.966, -17.396], [-8.546, 9.161, -15.714], [-7.346, 3.798, -15.716], [-2.892, 6.447, -15.63], [-2.273, 3.721, -15.578], [-1.576, 1.027, -15.589], [-7.977, 6.494, -15.376], [-10.486, 5.635, -15.386], [-4.918, 3.056, -15.358], [-5.992, 8.468, -15.346], [-0.338, 5.731, -15.311], [-5.419, 5.672, -15.296], [0.371, 3.007, -15.245], [1.515, 4.75, -13.991], [-9.684, 6.96, -13.704], [-1.429, 2.528, -13.745], [-1.58, 6.853, -13.592], [-6.356, 6.934, -13.57], [-3.623, 4.842, -13.567], [-7.637, 4.025, -11.635], [-7.634, 9.515, -11.528], [-3.791, 4.066, -11.429], [-1.955, 8.183, -11.344], [-5.764, 8.277, -11.259], [0.039, 4.175, -11.314], [-1.794, 2.903, -11.176], [1.923, 2.933, -11.121], [-7.621, 5.28, -9.685], [-5.746, 6.703, -9.56], [-9.501, 6.679, -9.521], [-7.611, 10.736, -9.594], [-1.885, 6.761, -9.524], [-1.877, 1.36, -9.49], [-3.803, 5.458, -9.517], [0.025, 5.413, -9.435], [-5.728, 8.061, -7.641], [-9.506, 8.046, -7.62], [-1.879, 2.716, -7.598], [-1.912, 8.113, -7.616], [-7.635, 4.037, -7.662], [-3.797, 4.06, -7.637], [-7.622, 9.423, -7.632], [0.03, 4.04, -7.558], [-5.718, 6.729, -5.719], [-1.901, 6.747, -5.719], [-9.522, 6.72, -5.703], [-1.897, 1.352, -5.705], [-7.622, 5.37, -5.745], [-3.807, 5.394, -5.721], [0.001, -0.013, -5.732], [0.008, 5.405, -5.694], [-7.62, 4.041, -3.81], [-3.81, 4.041, -3.81], [-7.62, 9.429, -3.81], [0.0, 4.041, -3.81], [-5.715, 8.082, -3.81], [-5.715, 2.694, -3.81], [-9.525, 8.082, -3.81], [-1.905, 2.694, -3.81], [-5.715, 6.735, -1.905], [-1.905, 6.735, -1.905], [-9.525, 6.735, -1.905], [-1.905, 1.347, -1.905], [-7.62, 5.388, -1.905], [-3.81, 5.388, -1.905], [0.0, 0.0, -1.905], [0.0, 5.388, -1.905], [-7.62, 4.041, 0.0], [-3.81, 4.041, 0.0], [-7.62, 9.429, 0.0], [0.0, 4.041, 0.0], [-5.715, 8.082, 0.0], [-5.715, 2.694, 0.0], [-9.525, 8.082, 0.0], [-1.905, 2.694, 0.0], [-5.715, 6.735, 1.905], [-1.905, 6.735, 1.905], [-9.525, 6.735, 1.905], [-1.905, 1.347, 1.905], [-7.62, 5.388, 1.905], [-3.81, 5.388, 1.905], [0.0, 0.0, 1.905], [0.0, 5.388, 1.905], [-7.62, 4.041, 3.81], [-3.81, 4.041, 3.81], [-7.62, 9.429, 3.81], [0.0, 4.041, 3.81], [-5.715, 8.082, 3.81], [-5.715, 2.694, 3.81], [1.905, 2.694, 3.81], [-1.905, 2.694, 3.81], [-5.723, 6.752, 5.73], [-1.908, 6.728, 5.705], [-9.525, 6.75, 5.732], [-1.913, 1.342, 5.724], [-7.62, 5.392, 5.713], [-3.824, 5.399, 5.693], [0.002, 0.009, 5.704], [-0.008, 5.375, 5.723], [-3.824, 4.052, 7.584], [-7.618, 9.459, 7.63], [-7.621, 4.059, 7.626], [-0.024, 4.035, 7.654], [-1.912, 8.088, 7.585], [-9.522, 8.112, 7.626], [-5.713, 8.096, 7.644], [-1.939, 2.69, 7.622], [-3.845, 5.409, 9.483], [-7.6, 10.854, 9.489], [-0.049, 5.393, 9.557], [-7.626, 5.36, 9.577], [-1.928, 6.742, 9.506], [-9.504, 6.773, 9.55], [-1.941, 1.316, 9.545], [-5.742, 6.768, 9.559], [-5.766, 3.049, 11.051], [-2.08, 2.811, 11.286], [-3.852, 4.171, 11.38], [-7.576, 9.495, 11.389], [-9.478, 8.153, 11.394], [-5.6, 8.162, 11.412], [-0.044, 3.965, 11.462], [-7.64, 4.178, 11.529], [-7.533, 10.224, 13.512], [-9.075, 7.372, 13.676], [-0.328, 4.212, 13.719], [-2.419, 2.077, 13.715], [-2.54, 6.389, 13.819], [-5.708, 7.386, 13.785], [-5.478, 4.208, 14.101], [-4.331, 5.94, 15.341], [1.437, 3.258, 15.426], [-3.632, 3.215, 15.428], [-9.391, 5.844, 15.472], [-4.899, 8.676, 15.506], [0.903, 5.904, 15.483], [-7.43, 7.844, 15.492], [-2.388, 7.907, 15.676], [-1.712, 5.226, 15.69], [-1.088, 2.492, 15.745], [3.369, 5.185, 15.829], [-6.84, 5.173, 15.819], [-0.598, 6.978, 17.504], [-5.691, 6.964, 17.494], [0.679, 1.58, 17.529], [-4.996, 4.249, 17.548], [0.051, 4.233, 17.547], [-6.275, 9.588, 17.593], [-8.231, 6.285, 17.802], [-2.465, 3.534, 17.807], [-3.159, 6.274, 17.798], [-8.836, 8.927, 17.846], [-3.723, 8.938, 17.895], [1.925, 6.255, 17.842], [-0.697, 2.588, 19.667], [-7.05, 7.973, 19.706], [-1.968, 7.958, 19.662], [-7.679, 10.652, 19.679], [-6.406, 5.27, 19.672], [-1.34, 5.265, 19.656], [-8.945, 4.572, 19.992], [-3.868, 4.581, 19.991], [1.218, 4.568, 19.987], [-9.59, 7.285, 19.98], [-4.515, 7.284, 19.973], [-3.242, 1.898, 19.964], [-2.094, 3.616, 21.793], [-8.441, 9.011, 21.795], [-7.169, 3.618, 21.805], [-1.443, 0.901, 21.813], [-7.789, 6.292, 21.835], [-2.708, 6.297, 21.823], [-10.328, 5.603, 22.127], [-5.252, 5.619, 22.132], [-0.172, 5.605, 22.083], [0.458, 2.923, 22.114], [-5.888, 8.314, 22.136], [-4.629, 2.925, 22.125]]}}, {"contact_face": "(100)", "contact_strains_percent": [-0.8, -3.2], "area_angstrom2": 102.6, "formula": "Ir56S67W56Zn58", "electron_barrier_eV": 1.46, "hole_barrier_eV": 1.9, "interface_energy_J_per_m2": 1.77, "rough_electron_barriers_at_the_semiconductors_upper_and_lower_faces_from_the_field_in_its_middle_eV": [1.28, 1.64], "k_mesh": [6, 2, 1], "largest_force_eV_per_angstrom": 0.09, "relaxation_settled": true, "thickest_mixed_layer_angstrom": 0.0, "contact_atoms": 112, "contact_atoms_over_3.6_angstrom_from_the_semiconductors": 80, "structure_from_the_learned_potential": {"lattice_angstrom": [[0.0, 5.388, 0.0], [-19.049, 0.0, 0.0], [-3.95, 0.328, 40.844]], "species": ["Ir", "Ir", "Ir", "W", "Ir", "Ir", "Ir", "Ir", "Ir", "W", "W", "W", "W", "W", "W", "W", "Ir", "W", "W", "Ir", "Ir", "Ir", "Ir", "Ir", "W", "Ir", "W", "Ir", "W", "W", "W", "W", "S", "S", "S", "S", "S", "S", "Zn", "S", "S", "S", "S", "S", "Zn", "Zn", "Zn", "Zn", "Zn", "Zn", "Zn", "Zn", "Zn", "Zn", "S", "S", "S", "S", "S", "S", "S", "S", "S", "S", "Zn", "Zn", "Zn", "Zn", "Zn", "S", "S", "S", "S", "S", "Zn", "Zn", "Zn", "Zn", "Zn", "S", "S", "S", "S", "S", "Zn", "Zn", "Zn", "Zn", "Zn", "S", "S", "S", "S", "S", "Zn", "Zn", "Zn", "Zn", "Zn", "S", "S", "S", "S", "S", "Zn", "Zn", "Zn", "Zn", "Zn", "S", "S", "S", "S", "S", "Zn", "Zn", "Zn", "Zn", "Zn", "S", "S", "S", "S", "S", "Zn", "Zn", "Zn", "Zn", "Zn", "S", "S", "S", "Zn", "S", "S", "Zn", "Zn", "Zn", "Zn", "Zn", "Zn", "Zn", "Zn", "S", "S", "Zn", "S", "S", "S", "Zn", "Zn", "S", "S", "S", "S", "S", "S", "W", "W", "W", "W", "Ir", "Ir", "Ir", "Ir", "Ir", "Ir", "W", "Ir", "Ir", "W", "W", "W", "W", "W", "W", "Ir", "W", "W", "W", "W", "W", "Ir", "Ir", "Ir", "Ir", "Ir", "Ir", "Ir", "Ir", "Ir", "Ir", "Ir", "Ir", "Ir", "Ir", "Ir", "W", "W", "W", "W", "W", "W", "W", "W", "Ir", "Ir", "Ir", "Ir", "Ir", "Ir", "Ir", "Ir", "W", "W", "W", "W", "W", "W", "W", "W", "Ir", "Ir", "Ir", "Ir", "Ir", "Ir", "Ir", "Ir", "W", "W", "W", "W", "W", "W", "W", "W"], "cartesian_positions_angstrom": [[-10.926, 0.555, -16.046], [-1.397, 0.569, -15.993], [-18.049, 1.93, -15.979], [-13.303, 1.927, -16.042], [-8.532, 1.926, -15.98], [-13.29, 4.635, -16.004], [-15.681, 3.3, -15.971], [-3.774, 4.619, -15.951], [-6.168, 3.308, -15.937], [-10.919, 3.247, -16.004], [-3.777, 1.938, -15.956], [-15.673, 0.573, -15.977], [-6.146, 0.578, -15.942], [-1.405, 3.267, -15.922], [-8.532, 4.602, -15.931], [-18.057, 4.601, -15.91], [-14.794, 1.81, -13.821], [-0.508, 1.845, -13.825], [-10.068, 1.808, -13.84], [-5.302, 1.826, -13.773], [-10.093, 4.57, -13.809], [-12.414, 3.104, -13.805], [-17.188, 0.548, -13.77], [-7.692, 0.551, -13.764], [-2.919, 0.526, -13.776], [-0.543, 4.583, -13.742], [-12.431, 0.533, -13.79], [-2.926, 3.171, -13.663], [-14.767, 4.507, -13.69], [-17.168, 3.189, -13.641], [-7.699, 3.184, -13.619], [-5.297, 4.53, -13.614], [-9.557, 3.173, -12.008], [-13.046, 4.497, -11.986], [-16.301, 4.736, -11.942], [-18.93, 3.22, -11.933], [-6.938, 4.71, -11.911], [-3.644, 4.635, -11.849], [-2.03, 1.94, -11.584], [-5.675, 1.501, -9.68], [-13.344, 1.453, -9.633], [-17.149, 1.527, -9.58], [-9.511, 1.288, -9.587], [-1.928, 1.294, -9.44], [-3.952, 5.476, -9.414], [-7.532, 0.183, -9.441], [-15.253, 0.333, -9.223], [-11.471, 0.301, -9.136], [-18.93, 0.313, -9.093], [-9.479, 2.64, -7.727], [-5.734, 2.633, -7.687], [-13.339, 2.685, -7.689], [-17.117, 2.715, -7.618], [-1.947, 2.757, -7.588], [-7.596, 4.034, -7.688], [-3.846, 4.042, -7.631], [-15.236, 4.074, -7.626], [-0.007, 4.038, -7.573], [-11.416, 3.999, -7.61], [-13.324, 1.362, -5.732], [-9.516, 1.359, -5.735], [-5.73, 1.348, -5.728], [-1.915, 1.354, -5.726], [-17.136, 1.358, -5.713], [-11.412, -0.004, -5.712], [-7.635, -0.026, -5.748], [-3.84, 0.007, -5.708], [0.006, 0.03, -5.668], [-15.214, 0.011, -5.696], [-11.43, 4.041, -3.81], [-7.62, 4.041, -3.81], [-3.81, 4.041, -3.81], [0.0, 4.041, -3.81], [-15.24, 4.041, -3.81], [-9.525, 2.694, -3.81], [-5.715, 2.694, -3.81], [-1.905, 2.694, -3.81], [-17.144, 2.694, -3.81], [-13.335, 2.694, -3.81], [-9.525, 1.347, -1.905], [-5.715, 1.347, -1.905], [-1.905, 1.347, -1.905], [-17.144, 1.347, -1.905], [-13.335, 1.347, -1.905], [-7.62, 0.0, -1.905], [-3.81, 0.0, -1.905], [0.0, 0.0, -1.905], [-15.24, 0.0, -1.905], [-11.43, 0.0, -1.905], [-7.62, 4.041, 0.0], [-3.81, 4.041, 0.0], [0.0, 4.041, 0.0], [-15.24, 4.041, 0.0], [-11.43, 4.041, 0.0], [-5.715, 2.694, 0.0], [-1.905, 2.694, 0.0], [-17.144, 2.694, 0.0], [-13.335, 2.694, 0.0], [-9.525, 2.694, 0.0], [-5.715, 1.347, 1.905], [-1.905, 1.347, 1.905], [-17.144, 1.347, 1.905], [-13.335, 1.347, 1.905], [-9.525, 1.347, 1.905], [-3.81, 0.0, 1.905], [0.0, 0.0, 1.905], [-15.24, 0.0, 1.905], [-11.43, 0.0, 1.905], [-7.62, 0.0, 1.905], [-3.81, 4.041, 3.81], [0.0, 4.041, 3.81], [-15.24, 4.041, 3.81], [-11.43, 4.041, 3.81], [-7.62, 4.041, 3.81], [-1.905, 2.694, 3.81], [-17.144, 2.694, 3.81], [-13.335, 2.694, 3.81], [-9.525, 2.694, 3.81], [-5.715, 2.694, 3.81], [-1.921, 1.351, 5.741], [-17.155, 1.324, 5.704], [-13.323, 1.379, 5.738], [-9.529, 1.356, 5.717], [-5.705, 1.336, 5.714], [-0.04, -0.004, 5.697], [-15.201, 0.019, 5.682], [-11.43, -0.006, 5.728], [-7.63, 0.008, 5.702], [-3.806, -0.027, 5.736], [-15.224, 4.026, 7.591], [-0.077, 3.998, 7.61], [-7.608, 4.05, 7.618], [-17.169, 2.793, 7.496], [-3.8, 4.0, 7.669], [-11.415, 4.09, 7.68], [-5.712, 2.702, 7.593], [-9.53, 2.705, 7.626], [-13.266, 2.666, 7.714], [-1.975, 2.549, 7.752], [-15.188, 0.285, 9.141], [-0.096, 0.18, 9.249], [-7.748, 0.182, 9.332], [-11.328, 0.248, 9.432], [-17.188, 1.438, 9.392], [-5.678, 1.264, 9.448], [-3.748, 5.289, 9.59], [-13.323, 1.371, 9.611], [-9.479, 1.587, 9.604], [-1.961, 1.308, 9.717], [-5.96, 2.206, 11.461], [-17.232, 2.266, 11.511], [-0.558, 3.521, 11.716], [-3.803, 3.758, 11.728], [-7.589, 4.916, 11.772], [-16.894, 4.936, 11.813], [-10.859, 4.993, 11.827], [-13.456, 3.497, 11.884], [-2.12, 3.518, 13.505], [-18.756, 4.904, 13.512], [-11.628, 3.486, 13.527], [-9.232, 4.842, 13.531], [-6.854, 3.472, 13.54], [-18.781, 2.138, 13.59], [-16.346, 3.454, 13.61], [-4.499, 4.944, 13.629], [-11.626, 0.861, 13.656], [-9.237, 2.143, 13.677], [-6.873, 0.844, 13.675], [-14.019, 4.894, 13.684], [-2.073, 0.804, 13.676], [-4.445, 2.215, 13.686], [-14.009, 2.143, 13.72], [-16.344, 0.833, 13.744], [-5.35, 3.604, 15.808], [-12.475, 4.918, 15.817], [-2.96, 4.95, 15.826], [-0.578, 3.624, 15.798], [-10.089, 0.9, 15.838], [-7.72, 2.263, 15.856], [-14.872, 3.568, 15.854], [-0.569, 0.912, 15.845], [-17.264, 2.25, 15.854], [-17.253, 4.937, 15.837], [-10.107, 3.628, 15.838], [-7.711, 4.944, 15.845], [-2.953, 2.286, 15.846], [-12.477, 2.244, 15.864], [-5.333, 0.914, 15.866], [-14.862, 0.877, 15.934], [-6.866, 3.529, 18.108], [-4.488, 4.874, 18.104], [-9.251, 2.179, 18.1], [-11.622, 0.822, 18.102], [-16.396, 3.524, 18.106], [-13.997, 4.853, 18.114], [-18.788, 2.191, 18.096], [-2.113, 0.841, 18.087], [-9.244, 4.883, 18.117], [-6.868, 0.847, 18.124], [-11.623, 3.534, 18.119], [-14.005, 2.183, 18.13], [-18.78, 4.889, 18.106], [-16.402, 0.842, 18.118], [-2.102, 3.551, 18.109], [-4.491, 2.201, 18.114], [-7.722, 4.95, 20.369], [-5.341, 0.909, 20.366], [-10.098, 3.6, 20.368], [-12.474, 2.247, 20.364], [-17.256, 4.95, 20.347], [-14.865, 0.9, 20.351], [-0.586, 3.608, 20.354], [-2.962, 2.259, 20.36], [-7.725, 2.251, 20.369], [-5.344, 3.595, 20.368], [-10.101, 0.897, 20.368], [-12.479, 4.933, 20.362], [-17.258, 2.249, 20.35], [-14.868, 3.586, 20.356], [-0.59, 0.903, 20.35], [-2.967, 4.946, 20.357], [-6.87, 3.528, 22.628], [-4.485, 4.866, 22.628], [-9.256, 2.181, 22.639], [-11.626, 0.825, 22.628], [-16.398, 3.532, 22.592], [-14.001, 4.861, 22.601], [-18.791, 2.187, 22.604], [-2.113, 0.831, 22.622], [-9.249, 4.883, 22.625], [-6.874, 0.845, 22.614], [-11.629, 3.538, 22.616], [-14.008, 2.182, 22.596], [-18.778, 4.892, 22.597], [-16.397, 0.847, 22.573], [-2.112, 3.548, 22.606], [-4.493, 2.192, 22.62]]}, "structure_relaxed_in_r2scan": {"lattice_angstrom": [[0.0, 5.388, 0.0], [-19.049, 0.0, 0.0], [-3.953, 0.322, 40.854]], "species": ["Ir", "Ir", "Ir", "W", "Ir", "Ir", "Ir", "Ir", "Ir", "W", "W", "W", "W", "W", "W", "W", "Ir", "W", "W", "Ir", "Ir", "Ir", "Ir", "Ir", "W", "Ir", "W", "Ir", "W", "W", "W", "W", "S", "S", "S", "S", "S", "S", "Zn", "S", "S", "S", "S", "S", "Zn", "Zn", "Zn", "Zn", "Zn", "Zn", "Zn", "Zn", "Zn", "Zn", "S", "S", "S", "S", "S", "S", "S", "S", "S", "S", "Zn", "Zn", "Zn", "Zn", "Zn", "S", "S", "S", "S", "S", "Zn", "Zn", "Zn", "Zn", "Zn", "S", "S", "S", "S", "S", "Zn", "Zn", "Zn", "Zn", "Zn", "S", "S", "S", "S", "S", "Zn", "Zn", "Zn", "Zn", "Zn", "S", "S", "S", "S", "S", "Zn", "Zn", "Zn", "Zn", "Zn", "S", "S", "S", "S", "S", "Zn", "Zn", "Zn", "Zn", "Zn", "S", "S", "S", "S", "S", "Zn", "Zn", "Zn", "Zn", "Zn", "S", "S", "S", "Zn", "S", "S", "Zn", "Zn", "Zn", "Zn", "Zn", "Zn", "Zn", "Zn", "S", "S", "Zn", "S", "S", "S", "Zn", "Zn", "S", "S", "S", "S", "S", "S", "W", "W", "W", "W", "Ir", "Ir", "Ir", "Ir", "Ir", "Ir", "W", "Ir", "Ir", "W", "W", "W", "W", "W", "W", "Ir", "W", "W", "W", "W", "W", "Ir", "Ir", "Ir", "Ir", "Ir", "Ir", "Ir", "Ir", "Ir", "Ir", "Ir", "Ir", "Ir", "Ir", "Ir", "W", "W", "W", "W", "W", "W", "W", "W", "Ir", "Ir", "Ir", "Ir", "Ir", "Ir", "Ir", "Ir", "W", "W", "W", "W", "W", "W", "W", "W", "Ir", "Ir", "Ir", "Ir", "Ir", "Ir", "Ir", "Ir", "W", "W", "W", "W", "W", "W", "W", "W"], "cartesian_positions_angstrom": [[-10.915, 0.569, -16.029], [-1.39, 0.572, -15.98], [-18.041, 1.929, -15.978], [-13.289, 1.936, -16.053], [-8.522, 1.931, -15.988], [-13.282, 4.64, -15.982], [-15.674, 3.296, -15.965], [-3.762, 4.627, -15.936], [-6.155, 3.308, -15.938], [-10.907, 3.259, -15.966], [-3.759, 1.941, -15.969], [-15.663, 0.572, -15.97], [-6.129, 0.579, -15.955], [-1.394, 3.27, -15.912], [-8.539, 4.614, -15.925], [-18.062, 4.609, -15.89], [-14.81, 1.824, -13.852], [-0.484, 1.869, -13.839], [-10.041, 1.839, -13.818], [-5.307, 1.84, -13.814], [-10.103, 4.598, -13.788], [-12.42, 3.095, -13.793], [-17.17, 0.558, -13.754], [-7.673, 0.563, -13.776], [-2.911, 0.534, -13.778], [-0.563, 4.593, -13.723], [-12.426, 0.552, -13.782], [-2.926, 3.157, -13.652], [-14.8, 4.529, -13.686], [-17.185, 3.22, -13.669], [-7.706, 3.221, -13.669], [-5.324, 4.548, -13.609], [-9.556, 3.207, -11.988], [-13.032, 4.503, -12.0], [-16.305, 4.743, -11.916], [-18.945, 3.241, -11.91], [-6.947, 4.745, -11.899], [-3.636, 4.615, -11.858], [-2.016, 1.961, -11.582], [-5.686, 1.494, -9.672], [-13.355, 1.458, -9.622], [-17.151, 1.524, -9.573], [-9.526, 1.274, -9.572], [-1.932, 1.284, -9.442], [-3.955, 5.469, -9.428], [-7.545, 0.184, -9.414], [-15.258, 0.32, -9.228], [-11.492, 0.277, -9.152], [-18.93, 0.291, -9.112], [-9.494, 2.639, -7.728], [-5.734, 2.625, -7.681], [-13.35, 2.682, -7.68], [-17.123, 2.712, -7.62], [-1.95, 2.75, -7.596], [-7.599, 4.02, -7.672], [-3.85, 4.036, -7.632], [-15.243, 4.069, -7.615], [-0.011, 4.032, -7.57], [-11.427, 3.991, -7.601], [-13.328, 1.358, -5.719], [-9.519, 1.357, -5.725], [-5.732, 1.343, -5.719], [-1.919, 1.355, -5.72], [-17.141, 1.356, -5.705], [-11.415, -0.003, -5.716], [-7.641, -0.028, -5.75], [-3.839, 0.005, -5.716], [0.001, 0.029, -5.674], [-15.219, 0.012, -5.698], [-11.43, 4.041, -3.81], [-7.62, 4.041, -3.81], [-3.81, 4.041, -3.81], [0.0, 4.041, -3.81], [-15.24, 4.041, -3.81], [-9.525, 2.694, -3.81], [-5.715, 2.694, -3.81], [-1.905, 2.694, -3.81], [-17.144, 2.694, -3.81], [-13.335, 2.694, -3.81], [-9.525, 1.347, -1.905], [-5.715, 1.347, -1.905], [-1.905, 1.347, -1.905], [-17.144, 1.347, -1.905], [-13.335, 1.347, -1.905], [-7.62, 0.0, -1.905], [-3.81, 0.0, -1.905], [0.0, 0.0, -1.905], [-15.24, 0.0, -1.905], [-11.43, 0.0, -1.905], [-7.62, 4.041, 0.0], [-3.81, 4.041, 0.0], [0.0, 4.041, 0.0], [-15.24, 4.041, 0.0], [-11.43, 4.041, 0.0], [-5.715, 2.694, 0.0], [-1.905, 2.694, 0.0], [-17.144, 2.694, 0.0], [-13.335, 2.694, 0.0], [-9.525, 2.694, 0.0], [-5.715, 1.347, 1.905], [-1.905, 1.347, 1.905], [-17.144, 1.347, 1.905], [-13.335, 1.347, 1.905], [-9.525, 1.347, 1.905], [-3.81, 0.0, 1.905], [0.0, 0.0, 1.905], [-15.24, 0.0, 1.905], [-11.43, 0.0, 1.905], [-7.62, 0.0, 1.905], [-3.81, 4.041, 3.81], [0.0, 4.041, 3.81], [-15.24, 4.041, 3.81], [-11.43, 4.041, 3.81], [-7.62, 4.041, 3.81], [-1.905, 2.694, 3.81], [-17.144, 2.694, 3.81], [-13.335, 2.694, 3.81], [-9.525, 2.694, 3.81], [-5.715, 2.694, 3.81], [-1.926, 1.35, 5.739], [-17.162, 1.327, 5.697], [-13.325, 1.378, 5.727], [-9.53, 1.356, 5.712], [-5.71, 1.338, 5.711], [-0.044, -0.001, 5.696], [-15.206, 0.025, 5.682], [-11.435, -0.004, 5.726], [-7.632, 0.009, 5.707], [-3.81, -0.026, 5.736], [-15.234, 4.028, 7.58], [-0.088, 4.001, 7.601], [-7.616, 4.056, 7.624], [-17.178, 2.802, 7.488], [-3.81, 3.994, 7.658], [-11.418, 4.086, 7.667], [-5.727, 2.704, 7.593], [-9.532, 2.707, 7.621], [-13.277, 2.675, 7.705], [-1.981, 2.549, 7.759], [-15.204, 0.269, 9.157], [-0.104, 0.185, 9.24], [-7.76, 0.175, 9.363], [-11.346, 0.259, 9.411], [-17.201, 1.436, 9.366], [-5.694, 1.274, 9.447], [-3.763, 5.294, 9.577], [-13.337, 1.372, 9.587], [-9.492, 1.591, 9.596], [-1.972, 1.3, 9.721], [-5.956, 2.233, 11.46], [-17.224, 2.225, 11.511], [-0.56, 3.48, 11.733], [-3.822, 3.776, 11.715], [-7.584, 4.901, 11.791], [-16.887, 4.91, 11.805], [-10.875, 5.028, 11.811], [-13.478, 3.519, 11.869], [-2.138, 3.546, 13.506], [-18.762, 4.931, 13.489], [-11.638, 3.522, 13.566], [-9.27, 4.858, 13.531], [-6.86, 3.459, 13.536], [-18.793, 2.128, 13.597], [-16.351, 3.454, 13.616], [-4.509, 4.948, 13.623], [-11.611, 0.87, 13.67], [-9.252, 2.153, 13.707], [-6.862, 0.855, 13.682], [-14.026, 4.914, 13.672], [-2.087, 0.809, 13.704], [-4.441, 2.232, 13.696], [-13.984, 2.164, 13.71], [-16.338, 0.842, 13.729], [-5.345, 3.594, 15.804], [-12.483, 4.925, 15.817], [-2.955, 4.946, 15.851], [-0.571, 3.62, 15.812], [-10.077, 0.895, 15.85], [-7.704, 2.263, 15.867], [-14.86, 3.577, 15.845], [-0.564, 0.905, 15.85], [-17.263, 2.237, 15.844], [-17.252, 4.927, 15.807], [-10.098, 3.621, 15.835], [-7.704, 4.946, 15.832], [-2.948, 2.28, 15.826], [-12.471, 2.242, 15.872], [-5.329, 0.904, 15.858], [-14.868, 0.885, 15.914], [-6.86, 3.53, 18.113], [-4.485, 4.876, 18.102], [-9.247, 2.183, 18.103], [-11.619, 0.825, 18.095], [-16.392, 3.529, 18.105], [-13.998, 4.868, 18.119], [-18.779, 2.184, 18.103], [-2.111, 0.84, 18.087], [-9.24, 4.883, 18.126], [-6.875, 0.842, 18.104], [-11.623, 3.536, 18.129], [-14.007, 2.185, 18.134], [-18.781, 4.884, 18.107], [-16.4, 0.843, 18.11], [-2.099, 3.548, 18.094], [-4.489, 2.195, 18.12], [-7.712, 4.943, 20.376], [-5.333, 0.902, 20.368], [-10.092, 3.59, 20.375], [-12.466, 2.24, 20.371], [-17.246, 4.944, 20.358], [-14.86, 0.902, 20.358], [-0.581, 3.601, 20.358], [-2.955, 2.249, 20.363], [-7.713, 2.246, 20.37], [-5.339, 3.588, 20.381], [-10.088, 0.89, 20.374], [-12.473, 4.93, 20.364], [-17.243, 2.246, 20.36], [-14.857, 3.587, 20.355], [-0.572, 0.899, 20.359], [-2.954, 4.938, 20.375], [-6.862, 3.528, 22.639], [-4.482, 4.874, 22.642], [-9.249, 2.185, 22.647], [-11.621, 0.826, 22.647], [-16.387, 3.532, 22.606], [-13.999, 4.87, 22.603], [-18.782, 2.183, 22.62], [-2.108, 0.832, 22.641], [-9.242, 4.885, 22.622], [-6.877, 0.843, 22.643], [-11.625, 3.539, 22.619], [-14.006, 2.186, 22.604], [-18.775, 4.891, 22.607], [-16.396, 0.841, 22.605], [-2.107, 3.545, 22.603], [-4.488, 2.19, 22.612]]}}, {"contact_face": "(001)", "contact_strains_percent": [4.2, -0.1], "area_angstrom2": 102.6, "formula": "Ir48S71W48Zn65", "electron_barrier_eV": 1.54, "hole_barrier_eV": 1.82, "interface_energy_J_per_m2": 1.99, "rough_electron_barriers_at_the_semiconductors_upper_and_lower_faces_from_the_field_in_its_middle_eV": [1.32, 1.76], "k_mesh": [4, 2, 1], "largest_force_eV_per_angstrom": 0.073, "relaxation_settled": true, "thickest_mixed_layer_angstrom": 0.0, "contact_atoms": 96, "contact_atoms_over_3.6_angstrom_from_the_semiconductors": 64, "structure_from_the_learned_potential": {"lattice_angstrom": [[-7.62, 5.388, 0.0], [-3.81, -10.776, 0.0], [0.897, -4.647, 40.924]], "species": ["Ir", "Ir", "Ir", "Ir", "Ir", "Ir", "Ir", "Ir", "W", "W", "W", "W", "W", "W", "W", "W", "W", "W", "W", "W", "W", "W", "W", "W", "Ir", "Ir", "Ir", "Ir", "Ir", "Ir", "Ir", "Ir", "S", "S", "S", "S", "S", "Zn", "S", "S", "S", "S", "Zn", "S", "Zn", "Zn", "Zn", "Zn", "Zn", "Zn", "Zn", "Zn", "S", "Zn", "S", "S", "S", "S", "S", "S", "S", "S", "S", "Zn", "Zn", "Zn", "Zn", "Zn", "S", "S", "S", "S", "S", "Zn", "Zn", "Zn", "Zn", "Zn", "S", "S", "S", "S", "S", "Zn", "Zn", "Zn", "Zn", "Zn", "S", "S", "S", "S", "S", "Zn", "Zn", "Zn", "Zn", "Zn", "S", "S", "S", "S", "S", "Zn", "Zn", "Zn", "Zn", "Zn", "S", "S", "S", "S", "S", "Zn", "Zn", "Zn", "Zn", "Zn", "S", "S", "S", "S", "S", "Zn", "Zn", "Zn", "Zn", "Zn", "S", "S", "S", "S", "S", "Zn", "Zn", "Zn", "Zn", "Zn", "Zn", "Zn", "Zn", "Zn", "S", "S", "Zn", "S", "S", "S", "S", "Zn", "S", "S", "S", "Zn", "Zn", "Zn", "Zn", "S", "S", "Zn", "Zn", "Zn", "S", "S", "Zn", "S", "S", "S", "Ir", "Ir", "Ir", "Ir", "Ir", "Ir", "Ir", "Ir", "W", "W", "W", "W", "W", "W", "W", "W", "W", "W", "W", "W", "W", "W", "W", "W", "Ir", "Ir", "Ir", "Ir", "Ir", "Ir", "Ir", "Ir", "Ir", "Ir", "Ir", "Ir", "Ir", "Ir", "Ir", "Ir", "W", "W", "W", "W", "W", "W", "W", "W", "W", "W", "W", "W", "W", "W", "W", "W", "Ir", "Ir", "Ir", "Ir", "Ir", "Ir", "Ir", "Ir"], "cartesian_positions_angstrom": [[-3.542, -3.258, -16.092], [-5.439, -8.628, -16.088], [-6.874, 0.814, -16.084], [-4.489, -5.937, -16.07], [-2.59, -0.572, -16.073], [-5.918, 3.5, -16.064], [-8.772, -4.6, -16.058], [-7.819, -1.894, -16.045], [-4.226, 1.469, -15.395], [-7.595, 5.516, -15.363], [-6.146, -3.918, -15.36], [-10.428, -2.562, -15.351], [-7.116, -6.618, -15.348], [-5.219, -1.228, -15.358], [-9.499, 0.129, -15.349], [-8.532, 2.821, -15.345], [-4.932, -7.294, -13.755], [-2.146, 0.804, -13.751], [-6.361, 2.121, -13.747], [-3.172, -1.983, -13.734], [-7.294, -0.505, -13.724], [-8.262, -3.29, -13.71], [-4.047, -4.576, -13.701], [-9.248, -5.891, -13.702], [-10.906, -3.926, -13.066], [-0.529, -1.212, -13.04], [-7.526, -7.951, -13.023], [-9.919, -1.243, -13.008], [-4.73, 0.137, -13.0], [-9.005, 1.506, -12.988], [-6.646, -5.297, -12.956], [-5.695, -2.568, -12.95], [-2.71, -0.665, -11.763], [-7.901, -1.78, -11.736], [-4.204, -6.055, -11.709], [-7.304, 2.517, -11.656], [-8.273, -6.295, -11.52], [-5.415, -8.619, -11.454], [-1.925, -4.072, -9.699], [-5.765, -3.838, -9.671], [-9.609, -3.845, -9.648], [-5.62, 1.241, -9.574], [-7.672, -5.074, -9.434], [-1.842, 1.414, -9.342], [-3.915, -5.122, -9.339], [-3.728, 0.045, -9.395], [-7.621, 0.199, -9.247], [-11.303, -5.12, -9.039], [-1.902, -2.816, -7.75], [-5.635, 2.603, -7.709], [-9.562, -2.657, -7.673], [-5.724, -2.705, -7.68], [-7.664, -6.65, -7.675], [-5.744, -7.918, -7.509], [-3.828, -6.654, -7.612], [-3.757, -1.416, -7.634], [-7.592, 3.932, -7.61], [-7.63, -1.36, -7.58], [-5.73, -4.02, -5.726], [-5.688, 1.344, -5.723], [-1.888, -4.026, -5.728], [-5.711, -9.425, -5.72], [-9.553, -4.016, -5.74], [-3.796, -0.027, -5.732], [-7.645, -5.368, -5.715], [0.006, -0.025, -5.714], [-3.809, -5.346, -5.683], [-7.609, 0.008, -5.695], [-3.81, -1.347, -3.81], [-7.62, -6.735, -3.81], [-7.62, 4.041, -3.81], [-3.81, -6.735, -3.81], [-7.62, -1.347, -3.81], [-5.715, -8.082, -3.81], [-5.715, -2.694, -3.81], [-9.525, -2.694, -3.81], [-1.905, -2.694, -3.81], [-5.715, 2.694, -3.81], [-5.715, -9.429, -1.905], [-5.715, -4.041, -1.905], [-9.525, -4.041, -1.905], [-1.905, -4.041, -1.905], [-5.715, 1.347, -1.905], [-3.81, -5.388, -1.905], [-3.81, 0.0, -1.905], [-7.62, 0.0, -1.905], [-3.81, -10.776, -1.905], [-7.62, -5.388, -1.905], [-3.81, -6.735, 0.0], [-3.81, -1.347, 0.0], [-7.62, -1.347, 0.0], [-7.62, 4.041, 0.0], [-7.62, -6.735, 0.0], [-1.905, -2.694, 0.0], [-5.715, -8.082, 0.0], [-5.715, 2.694, 0.0], [-9.525, -2.694, 0.0], [-5.715, -2.694, 0.0], [-1.905, -4.041, 1.905], [-5.715, -9.429, 1.905], [-5.715, 1.347, 1.905], [-9.525, -4.041, 1.905], [-5.715, -4.041, 1.905], [-3.81, -10.776, 1.905], [-3.81, -5.388, 1.905], [-7.62, -5.388, 1.905], [-7.62, 0.0, 1.905], [-3.81, 0.0, 1.905], [-7.62, 4.041, 3.81], [-3.81, -6.735, 3.81], [-7.62, -6.735, 3.81], [-7.62, -1.347, 3.81], [-3.81, -1.347, 3.81], [-9.525, -2.694, 3.81], [-1.905, -2.694, 3.81], [-5.715, -2.694, 3.81], [-5.715, 2.694, 3.81], [-5.715, -8.082, 3.81], [-9.523, -4.034, 5.721], [-1.906, -4.044, 5.731], [-5.717, -4.038, 5.712], [-5.716, 1.339, 5.727], [-5.714, -9.423, 5.73], [-7.621, -0.008, 5.723], [-0.001, 0.006, 5.693], [-3.803, -0.002, 5.708], [-7.623, -5.387, 5.698], [-3.812, -5.387, 5.704], [-7.634, 4.048, 7.591], [-7.633, -6.755, 7.592], [-3.81, -6.738, 7.612], [-3.792, -1.34, 7.632], [-7.611, -1.334, 7.666], [-5.702, -2.682, 7.604], [-9.517, -2.678, 7.618], [-5.718, -8.078, 7.638], [-5.744, 2.688, 7.632], [-1.895, -2.713, 7.648], [-7.624, -5.369, 9.441], [-3.795, 0.064, 9.485], [-7.638, 5.385, 9.497], [-3.801, -5.405, 9.512], [-5.697, -4.055, 9.488], [-9.521, -4.046, 9.511], [-7.619, -0.027, 9.606], [-5.73, 1.337, 9.576], [-1.909, -4.068, 9.591], [-1.907, 1.41, 9.606], [-7.653, 4.096, 11.355], [-5.812, 2.87, 11.304], [-7.709, -6.647, 11.377], [-3.713, -6.838, 11.384], [-3.836, -1.28, 11.387], [-1.893, -2.573, 11.365], [-5.649, -2.737, 11.402], [-5.768, -7.908, 11.434], [-9.467, -2.809, 11.456], [-7.576, -1.417, 11.546], [-5.468, -4.32, 13.08], [-7.605, -5.31, 13.29], [-3.785, -0.328, 13.454], [-3.529, -5.972, 13.488], [-9.619, -4.033, 13.596], [-2.369, -3.531, 13.685], [-7.214, -0.686, 13.721], [-6.138, -8.251, 13.866], [-1.367, -0.564, 13.919], [-6.077, 2.284, 13.968], [-8.356, 2.864, 15.19], [-4.074, 1.56, 15.236], [-9.277, 0.176, 15.26], [-11.142, -5.14, 15.301], [-10.282, -2.47, 15.314], [-5.976, -3.846, 15.342], [-6.898, -6.546, 15.386], [-5.102, -1.181, 15.401], [-3.334, -3.144, 15.998], [-8.574, -4.522, 16.018], [-6.674, 0.892, 16.018], [-5.715, 3.595, 16.048], [-2.4, -0.478, 16.052], [-5.241, -8.561, 16.07], [-7.645, -1.844, 16.106], [-4.299, -5.887, 16.126], [-8.832, 1.54, 17.637], [-7.869, 4.246, 17.639], [-4.56, 0.218, 17.651], [-10.714, -3.837, 17.679], [-7.412, -7.908, 17.679], [-9.786, -1.144, 17.688], [-6.473, -5.166, 17.691], [-5.502, -2.548, 17.699], [-2.876, -1.831, 18.348], [-6.222, 2.234, 18.356], [-1.921, 0.86, 18.369], [-3.82, -4.511, 18.377], [-7.163, -0.472, 18.377], [-4.79, -7.217, 18.394], [-9.068, -5.857, 18.389], [-8.135, -3.176, 18.401], [-4.072, 1.542, 20.072], [-11.215, -5.194, 20.071], [-5.016, -1.147, 20.082], [-8.358, 2.888, 20.064], [-5.973, -3.844, 20.099], [-9.303, 0.204, 20.081], [-6.932, -6.545, 20.091], [-10.264, -2.498, 20.094], [-2.402, -0.48, 20.776], [-5.739, 3.564, 20.789], [-3.35, -3.163, 20.785], [-6.687, 0.876, 20.782], [-4.308, -5.862, 20.789], [-7.64, -1.819, 20.789], [-5.264, -8.565, 20.791], [-8.592, -4.519, 20.8], [-4.545, 0.195, 22.444], [-7.877, 4.233, 22.44], [-5.494, -2.496, 22.447], [-8.829, 1.535, 22.444], [-6.452, -5.202, 22.456], [-9.784, -1.157, 22.443], [-7.402, -7.891, 22.455], [-10.74, -3.856, 22.442], [-1.93, 0.861, 23.154], [-9.065, -5.867, 23.157], [-2.875, -1.82, 23.143], [-6.208, 2.217, 23.152], [-3.83, -4.521, 23.14], [-7.161, -0.479, 23.15], [-4.787, -7.217, 23.15], [-8.115, -3.169, 23.161]]}, "structure_relaxed_in_r2scan": {"lattice_angstrom": [[-7.62, 5.388, 0.0], [-3.81, -10.776, 0.0], [0.886, -4.639, 40.933]], "species": ["Ir", "Ir", "Ir", "Ir", "Ir", "Ir", "Ir", "Ir", "W", "W", "W", "W", "W", "W", "W", "W", "W", "W", "W", "W", "W", "W", "W", "W", "Ir", "Ir", "Ir", "Ir", "Ir", "Ir", "Ir", "Ir", "S", "S", "S", "S", "S", "Zn", "S", "S", "S", "S", "Zn", "S", "Zn", "Zn", "Zn", "Zn", "Zn", "Zn", "Zn", "Zn", "S", "Zn", "S", "S", "S", "S", "S", "S", "S", "S", "S", "Zn", "Zn", "Zn", "Zn", "Zn", "S", "S", "S", "S", "S", "Zn", "Zn", "Zn", "Zn", "Zn", "S", "S", "S", "S", "S", "Zn", "Zn", "Zn", "Zn", "Zn", "S", "S", "S", "S", "S", "Zn", "Zn", "Zn", "Zn", "Zn", "S", "S", "S", "S", "S", "Zn", "Zn", "Zn", "Zn", "Zn", "S", "S", "S", "S", "S", "Zn", "Zn", "Zn", "Zn", "Zn", "S", "S", "S", "S", "S", "Zn", "Zn", "Zn", "Zn", "Zn", "S", "S", "S", "S", "S", "Zn", "Zn", "Zn", "Zn", "Zn", "Zn", "Zn", "Zn", "Zn", "S", "S", "Zn", "S", "S", "S", "S", "Zn", "S", "S", "S", "Zn", "Zn", "Zn", "Zn", "S", "S", "Zn", "Zn", "Zn", "S", "S", "Zn", "S", "S", "S", "Ir", "Ir", "Ir", "Ir", "Ir", "Ir", "Ir", "Ir", "W", "W", "W", "W", "W", "W", "W", "W", "W", "W", "W", "W", "W", "W", "W", "W", "Ir", "Ir", "Ir", "Ir", "Ir", "Ir", "Ir", "Ir", "Ir", "Ir", "Ir", "Ir", "Ir", "Ir", "Ir", "Ir", "W", "W", "W", "W", "W", "W", "W", "W", "W", "W", "W", "W", "W", "W", "W", "W", "Ir", "Ir", "Ir", "Ir", "Ir", "Ir", "Ir", "Ir"], "cartesian_positions_angstrom": [[-3.539, -3.217, -16.139], [-5.419, -8.608, -16.109], [-6.874, 0.854, -16.115], [-4.479, -5.906, -16.103], [-2.595, -0.524, -16.1], [-5.911, 3.535, -16.08], [-8.752, -4.572, -16.093], [-7.804, -1.867, -16.08], [-4.221, 1.503, -15.426], [-7.58, 5.546, -15.403], [-6.134, -3.886, -15.384], [-10.397, -2.536, -15.389], [-7.101, -6.59, -15.362], [-5.209, -1.182, -15.381], [-9.506, 0.159, -15.386], [-8.538, 2.866, -15.38], [-4.907, -7.286, -13.8], [-2.142, 0.839, -13.777], [-6.364, 2.162, -13.773], [-3.137, -1.946, -13.787], [-7.336, -0.466, -13.796], [-8.297, -3.233, -13.746], [-4.013, -4.534, -13.755], [-9.22, -5.853, -13.74], [-10.897, -3.892, -13.118], [-0.492, -1.145, -13.072], [-7.512, -7.936, -13.061], [-9.926, -1.206, -13.083], [-4.744, 0.181, -13.094], [-9.045, 1.56, -13.066], [-6.569, -5.27, -13.032], [-5.711, -2.523, -13.072], [-2.862, -0.619, -11.79], [-7.745, -1.765, -11.788], [-4.323, -5.981, -11.752], [-7.367, 2.537, -11.694], [-8.194, -6.242, -11.56], [-5.389, -8.615, -11.485], [-1.925, -4.089, -9.656], [-5.782, -3.843, -9.611], [-9.61, -3.833, -9.643], [-5.623, 1.215, -9.572], [-7.688, -5.083, -9.427], [-1.834, 1.429, -9.363], [-3.93, -5.135, -9.372], [-3.71, 0.036, -9.41], [-7.619, 0.165, -9.25], [-11.303, -5.116, -9.042], [-1.902, -2.809, -7.735], [-5.639, 2.595, -7.719], [-9.565, -2.657, -7.663], [-5.721, -2.704, -7.647], [-7.666, -6.663, -7.67], [-5.741, -7.921, -7.516], [-3.828, -6.655, -7.615], [-3.757, -1.409, -7.623], [-7.59, 3.938, -7.608], [-7.634, -1.367, -7.56], [-5.728, -4.032, -5.707], [-5.689, 1.345, -5.72], [-1.89, -4.029, -5.717], [-5.712, -9.422, -5.719], [-9.554, -4.024, -5.732], [-3.797, -0.02, -5.734], [-7.646, -5.369, -5.72], [0.002, -0.023, -5.716], [-3.806, -5.349, -5.691], [-7.609, 0.016, -5.694], [-3.81, -1.347, -3.81], [-7.62, -6.735, -3.81], [-7.62, 4.041, -3.81], [-3.81, -6.735, -3.81], [-7.62, -1.347, -3.81], [-5.715, -8.082, -3.81], [-5.715, -2.694, -3.81], [-9.525, -2.694, -3.81], [-1.905, -2.694, -3.81], [-5.715, 2.694, -3.81], [-5.715, -9.429, -1.905], [-5.715, -4.041, -1.905], [-9.525, -4.041, -1.905], [-1.905, -4.041, -1.905], [-5.715, 1.347, -1.905], [-3.81, -5.388, -1.905], [-3.81, 0.0, -1.905], [-7.62, 0.0, -1.905], [-3.81, -10.776, -1.905], [-7.62, -5.388, -1.905], [-3.81, -6.735, 0.0], [-3.81, -1.347, 0.0], [-7.62, -1.347, 0.0], [-7.62, 4.041, 0.0], [-7.62, -6.735, 0.0], [-1.905, -2.694, 0.0], [-5.715, -8.082, 0.0], [-5.715, 2.694, 0.0], [-9.525, -2.694, 0.0], [-5.715, -2.694, 0.0], [-1.905, -4.041, 1.905], [-5.715, -9.429, 1.905], [-5.715, 1.347, 1.905], [-9.525, -4.041, 1.905], [-5.715, -4.041, 1.905], [-3.81, -10.776, 1.905], [-3.81, -5.388, 1.905], [-7.62, -5.388, 1.905], [-7.62, 0.0, 1.905], [-3.81, 0.0, 1.905], [-7.62, 4.041, 3.81], [-3.81, -6.735, 3.81], [-7.62, -6.735, 3.81], [-7.62, -1.347, 3.81], [-3.81, -1.347, 3.81], [-9.525, -2.694, 3.81], [-1.905, -2.694, 3.81], [-5.715, -2.694, 3.81], [-5.715, 2.694, 3.81], [-5.715, -8.082, 3.81], [-9.522, -4.033, 5.721], [-1.904, -4.044, 5.728], [-5.718, -4.038, 5.712], [-5.715, 1.342, 5.729], [-5.714, -9.424, 5.728], [-7.619, -0.006, 5.724], [0.001, 0.007, 5.696], [-3.803, 0.0, 5.708], [-7.624, -5.386, 5.7], [-3.812, -5.383, 5.704], [-7.632, 4.045, 7.586], [-7.634, -6.756, 7.588], [-3.813, -6.739, 7.602], [-3.789, -1.347, 7.62], [-7.61, -1.338, 7.657], [-5.702, -2.684, 7.606], [-9.52, -2.676, 7.619], [-5.718, -8.081, 7.638], [-5.743, 2.684, 7.641], [-1.891, -2.718, 7.649], [-7.627, -5.36, 9.429], [-3.793, 0.055, 9.473], [-7.637, 5.392, 9.488], [-3.802, -5.412, 9.508], [-5.696, -4.061, 9.483], [-9.521, -4.038, 9.509], [-7.612, -0.038, 9.604], [-5.727, 1.33, 9.579], [-1.902, -4.084, 9.578], [-1.914, 1.402, 9.595], [-7.655, 4.08, 11.324], [-5.808, 2.851, 11.329], [-7.716, -6.642, 11.354], [-3.73, -6.853, 11.354], [-3.824, -1.297, 11.362], [-1.889, -2.601, 11.364], [-5.64, -2.747, 11.411], [-5.79, -7.939, 11.45], [-9.466, -2.814, 11.477], [-7.562, -1.407, 11.548], [-5.458, -4.327, 13.086], [-7.619, -5.341, 13.293], [-3.749, -0.367, 13.439], [-3.601, -6.018, 13.476], [-9.619, -4.008, 13.589], [-2.312, -3.553, 13.673], [-7.197, -0.608, 13.697], [-6.197, -8.249, 13.837], [-1.335, -0.516, 13.888], [-6.152, 2.265, 13.919], [-8.331, 2.886, 15.148], [-4.114, 1.569, 15.224], [-9.255, 0.185, 15.251], [-11.149, -5.077, 15.267], [-10.289, -2.408, 15.291], [-5.998, -3.799, 15.322], [-6.91, -6.527, 15.384], [-5.091, -1.156, 15.358], [-3.352, -3.094, 15.951], [-8.578, -4.503, 15.993], [-6.666, 0.897, 16.003], [-5.701, 3.628, 16.022], [-2.399, -0.459, 16.023], [-5.248, -8.518, 16.054], [-7.635, -1.806, 16.076], [-4.279, -5.876, 16.087], [-8.842, 1.577, 17.605], [-7.872, 4.283, 17.605], [-4.554, 0.244, 17.617], [-10.726, -3.802, 17.645], [-7.425, -7.864, 17.658], [-9.81, -1.107, 17.654], [-6.473, -5.133, 17.668], [-5.504, -2.492, 17.692], [-2.875, -1.796, 18.328], [-6.233, 2.257, 18.337], [-1.926, 0.898, 18.345], [-3.837, -4.461, 18.335], [-7.171, -0.436, 18.346], [-4.776, -7.175, 18.369], [-9.062, -5.82, 18.358], [-8.141, -3.134, 18.366], [-4.079, 1.574, 20.038], [-11.218, -5.159, 20.039], [-5.022, -1.112, 20.049], [-8.359, 2.925, 20.03], [-5.973, -3.805, 20.058], [-9.306, 0.243, 20.04], [-6.927, -6.511, 20.054], [-10.266, -2.462, 20.059], [-2.4, -0.444, 20.765], [-5.738, 3.595, 20.768], [-3.353, -3.119, 20.766], [-6.693, 0.912, 20.766], [-4.31, -5.819, 20.777], [-7.648, -1.783, 20.769], [-5.255, -8.538, 20.77], [-8.593, -4.486, 20.776], [-4.548, 0.236, 22.408], [-7.88, 4.271, 22.4], [-5.504, -2.45, 22.419], [-8.836, 1.582, 22.406], [-6.451, -5.154, 22.422], [-9.794, -1.119, 22.411], [-7.407, -7.854, 22.416], [-10.74, -3.81, 22.407], [-1.928, 0.902, 23.135], [-9.069, -5.83, 23.136], [-2.881, -1.783, 23.136], [-6.208, 2.252, 23.129], [-3.836, -4.479, 23.125], [-7.17, -0.436, 23.137], [-4.798, -7.174, 23.128], [-8.12, -3.131, 23.132]]}}, {"contact_face": "(100)", "contact_strains_percent": [-1.4, -2.6], "area_angstrom2": 102.6, "formula": "Ir56S71W56Zn66", "electron_barrier_eV": 1.25, "hole_barrier_eV": 2.11, "interface_energy_J_per_m2": 1.83, "rough_electron_barriers_at_the_semiconductors_upper_and_lower_faces_from_the_field_in_its_middle_eV": [1.34, 1.17], "k_mesh": [6, 2, 1], "largest_force_eV_per_angstrom": 0.104, "relaxation_settled": true, "thickest_mixed_layer_angstrom": 0.0, "contact_atoms": 112, "contact_atoms_over_3.6_angstrom_from_the_semiconductors": 82, "structure_from_the_learned_potential": {"lattice_angstrom": [[0.0, 5.388, 0.0], [-19.049, 0.0, 0.0], [0.102, -2.566, 42.8]], "species": ["Ir", "Ir", "Ir", "Ir", "Ir", "Ir", "W", "W", "W", "Ir", "W", "Ir", "W", "W", "W", "W", "Ir", "Ir", "W", "Ir", "Ir", "W", "Ir", "W", "W", "Ir", "W", "W", "W", "W", "Ir", "Ir", "S", "S", "S", "S", "Zn", "Zn", "Zn", "Zn", "S", "S", "Zn", "Zn", "S", "S", "Zn", "Zn", "S", "Zn", "S", "S", "S", "S", "S", "Zn", "Zn", "Zn", "S", "Zn", "Zn", "Zn", "Zn", "Zn", "Zn", "Zn", "S", "S", "S", "S", "S", "S", "S", "S", "S", "S", "Zn", "Zn", "Zn", "Zn", "Zn", "S", "S", "S", "S", "S", "Zn", "Zn", "Zn", "Zn", "Zn", "S", "S", "S", "S", "S", "Zn", "Zn", "Zn", "Zn", "Zn", "S", "S", "S", "S", "S", "Zn", "Zn", "Zn", "Zn", "Zn", "S", "S", "S", "S", "S", "Zn", "Zn", "Zn", "Zn", "Zn", "S", "S", "S", "S", "S", "Zn", "Zn", "Zn", "Zn", "Zn", "S", "S", "S", "S", "S", "Zn", "Zn", "Zn", "Zn", "Zn", "S", "S", "S", "S", "S", "Zn", "Zn", "Zn", "Zn", "Zn", "Zn", "Zn", "S", "Zn", "Zn", "S", "S", "Zn", "S", "S", "Zn", "Zn", "S", "S", "S", "S", "S", "S", "Ir", "W", "W", "W", "W", "Ir", "W", "W", "Ir", "W", "W", "Ir", "Ir", "Ir", "Ir", "Ir", "W", "W", "Ir", "Ir", "Ir", "W", "W", "W", "Ir", "W", "Ir", "Ir", "W", "Ir", "W", "Ir", "Ir", "Ir", "Ir", "Ir", "Ir", "Ir", "Ir", "Ir", "W", "W", "W", "W", "W", "W", "W", "W", "W", "W", "W", "W", "W", "W", "W", "W", "Ir", "Ir", "Ir", "Ir", "Ir", "Ir", "Ir", "Ir", "Ir", "Ir", "Ir", "Ir", "Ir", "Ir", "Ir", "Ir", "W", "W", "W", "W", "W", "W", "W", "W"], "cartesian_positions_angstrom": [[-8.266, 4.624, -17.844], [-17.808, 1.941, -17.85], [-13.04, 4.624, -17.834], [-3.491, 4.631, -17.828], [-17.803, 4.624, -17.843], [-8.28, 1.932, -17.802], [-5.883, 0.584, -17.829], [-15.407, 0.591, -17.824], [-15.404, 3.271, -17.824], [-13.0, 1.931, -17.793], [-5.872, 3.278, -17.817], [-3.501, 1.943, -17.787], [-1.125, 3.268, -17.787], [-1.133, 0.588, -17.781], [-10.649, 0.584, -17.765], [-10.651, 3.272, -17.765], [-6.584, 4.628, -15.658], [-16.138, 4.626, -15.657], [-18.481, 0.574, -15.672], [-6.642, 1.935, -15.643], [-16.13, 1.936, -15.646], [-4.292, 0.579, -15.642], [-11.355, 4.619, -15.591], [-13.77, 0.554, -15.627], [-13.76, 3.291, -15.618], [-1.826, 4.602, -15.589], [-9.027, 3.291, -15.605], [-9.012, 0.563, -15.605], [-18.512, 3.317, -15.594], [-4.258, 3.309, -15.581], [-1.878, 1.906, -15.539], [-11.384, 1.924, -15.336], [-5.224, 1.943, -13.766], [-17.602, 1.93, -13.754], [-13.174, 1.906, -13.697], [-9.658, 1.915, -13.692], [-7.944, 4.67, -13.51], [-14.868, 4.685, -13.486], [-3.345, 4.892, -13.389], [-0.408, 4.928, -13.375], [-1.89, 1.41, -13.163], [-11.432, 4.216, -11.586], [-5.652, 2.701, -11.49], [-17.206, 2.702, -11.479], [-7.62, 3.961, -11.402], [-15.237, 3.964, -11.393], [-9.681, 2.797, -11.362], [-13.183, 2.797, -11.358], [-3.789, 4.051, -11.318], [-1.897, 2.703, -11.262], [-0.01, 4.058, -11.311], [-5.724, 1.355, -9.593], [-17.132, 1.358, -9.583], [-9.542, 1.342, -9.576], [-13.314, 1.342, -9.574], [-11.429, 5.332, -9.587], [-7.631, 5.411, -9.54], [-15.225, 5.412, -9.533], [-1.903, 1.344, -9.415], [-3.814, 5.424, -9.448], [-19.04, 5.427, -9.44], [-9.534, 2.683, -7.642], [-13.322, 2.683, -7.64], [-5.734, 2.695, -7.641], [-17.122, 2.697, -7.634], [-1.905, 2.725, -7.543], [-7.632, 4.051, -7.65], [-15.225, 4.051, -7.644], [-11.428, 4.041, -7.642], [-3.83, 4.041, -7.59], [-19.029, 4.041, -7.587], [-13.331, 1.348, -5.732], [-9.526, 1.348, -5.732], [-5.73, 1.353, -5.737], [-1.905, 1.335, -5.692], [-17.129, 1.352, -5.734], [-11.429, -0.008, -5.714], [-7.629, -0.007, -5.709], [-3.826, 0.011, -5.687], [0.016, 0.012, -5.685], [-15.229, -0.006, -5.707], [-11.43, 4.041, -3.81], [-7.62, 4.041, -3.81], [-3.81, 4.041, -3.81], [0.0, 4.041, -3.81], [-15.24, 4.041, -3.81], [-9.525, 2.694, -3.81], [-5.715, 2.694, -3.81], [-1.905, 2.694, -3.81], [-17.144, 2.694, -3.81], [-13.335, 2.694, -3.81], [-9.525, 1.347, -1.905], [-5.715, 1.347, -1.905], [-1.905, 1.347, -1.905], [-17.144, 1.347, -1.905], [-13.335, 1.347, -1.905], [-7.62, 0.0, -1.905], [-3.81, 0.0, -1.905], [0.0, 0.0, -1.905], [-15.24, 0.0, -1.905], [-11.43, 0.0, -1.905], [-7.62, 4.041, 0.0], [-3.81, 4.041, 0.0], [0.0, 4.041, 0.0], [-15.24, 4.041, 0.0], [-11.43, 4.041, 0.0], [-5.715, 2.694, 0.0], [-1.905, 2.694, 0.0], [-17.144, 2.694, 0.0], [-13.335, 2.694, 0.0], [-9.525, 2.694, 0.0], [-5.715, 1.347, 1.905], [-1.905, 1.347, 1.905], [-17.144, 1.347, 1.905], [-13.335, 1.347, 1.905], [-9.525, 1.347, 1.905], [-3.81, 0.0, 1.905], [0.0, 0.0, 1.905], [-15.24, 0.0, 1.905], [-11.43, 0.0, 1.905], [-7.62, 0.0, 1.905], [-3.81, 4.041, 3.81], [0.0, 4.041, 3.81], [-15.24, 4.041, 3.81], [-11.43, 4.041, 3.81], [-7.62, 4.041, 3.81], [-1.905, 2.694, 3.81], [-17.144, 2.694, 3.81], [-13.335, 2.694, 3.81], [-9.525, 2.694, 3.81], [-5.715, 2.694, 3.81], [-1.897, 1.349, 5.729], [-17.152, 1.36, 5.738], [-13.356, 1.342, 5.7], [-9.524, 1.324, 5.659], [-5.698, 1.347, 5.731], [0.007, -0.01, 5.735], [-15.252, -0.009, 5.736], [-11.454, -0.005, 5.699], [-7.611, -0.002, 5.721], [-3.791, -0.007, 5.724], [-11.475, 3.99, 7.573], [-7.586, 4.02, 7.638], [-3.776, 4.039, 7.66], [-0.005, 4.043, 7.674], [-15.263, 4.061, 7.672], [-9.518, 2.705, 7.53], [-5.683, 2.71, 7.622], [-17.134, 2.704, 7.658], [-13.417, 2.643, 7.644], [-1.88, 2.647, 7.676], [-11.529, 0.315, 9.084], [-3.643, 0.138, 9.411], [-9.538, 1.331, 9.327], [-0.114, 5.526, 9.446], [-7.699, 5.449, 9.454], [-17.136, 1.256, 9.518], [-5.686, 1.293, 9.515], [-15.123, 5.35, 9.633], [-13.387, 1.451, 9.59], [-1.888, 1.531, 9.678], [-17.213, 2.192, 11.568], [-5.21, 2.02, 11.603], [-15.389, 3.896, 11.641], [-0.016, 4.697, 11.834], [-3.542, 4.715, 11.852], [-7.876, 4.783, 11.878], [-12.567, 4.86, 11.996], [-9.934, 2.13, 12.02], [-1.734, 4.732, 13.484], [-13.658, 3.424, 13.556], [-8.863, 0.752, 13.644], [-8.839, 3.426, 13.674], [-18.411, 0.718, 13.709], [-1.71, 2.041, 13.744], [-13.615, 0.778, 13.769], [-18.423, 3.362, 13.754], [-16.035, 4.728, 13.78], [-4.133, 3.365, 13.769], [-4.111, 0.71, 13.777], [-6.475, 2.069, 13.805], [-6.481, 4.768, 13.819], [-15.948, 2.028, 13.829], [-11.171, 4.767, 13.869], [-11.268, 2.081, 13.887], [-1.007, 0.705, 15.902], [-1.013, 3.402, 15.914], [-12.958, 4.756, 15.936], [-8.184, 2.067, 15.944], [-17.695, 4.754, 15.935], [-15.287, 3.414, 15.972], [-5.77, 3.418, 15.98], [-5.77, 0.713, 15.981], [-3.367, 4.749, 15.951], [-15.306, 0.704, 15.989], [-12.945, 2.078, 15.987], [-8.18, 4.766, 15.996], [-10.529, 0.713, 16.023], [-3.405, 2.055, 15.983], [-10.522, 3.418, 16.025], [-17.686, 2.057, 15.986], [-1.716, 2.057, 18.197], [-16.018, 2.062, 18.222], [-11.262, 2.064, 18.253], [-6.493, 2.063, 18.239], [-1.723, 4.752, 18.205], [-16.022, 4.751, 18.221], [-11.266, 4.758, 18.234], [-6.486, 4.757, 18.223], [-4.113, 0.712, 18.234], [-18.414, 0.71, 18.221], [-13.641, 0.722, 18.236], [-8.878, 0.723, 18.249], [-4.114, 3.41, 18.234], [-18.413, 3.41, 18.218], [-13.651, 3.415, 18.251], [-8.874, 3.411, 18.248], [-1.018, 0.712, 20.463], [-15.301, 0.712, 20.467], [-10.539, 0.714, 20.492], [-5.772, 0.714, 20.477], [-1.017, 3.406, 20.462], [-15.303, 3.408, 20.474], [-10.538, 3.41, 20.492], [-5.772, 3.409, 20.479], [-3.398, 2.062, 20.47], [-17.694, 2.061, 20.462], [-12.929, 2.063, 20.492], [-8.165, 2.063, 20.492], [-3.397, 4.756, 20.474], [-17.691, 4.754, 20.466], [-12.926, 4.758, 20.49], [-8.162, 4.758, 20.486], [-1.724, 2.06, 22.725], [-16.02, 2.059, 22.709], [-11.245, 2.059, 22.753], [-6.485, 2.059, 22.726], [-1.725, 4.754, 22.731], [-16.015, 4.754, 22.725], [-11.25, 4.752, 22.746], [-6.488, 4.756, 22.725], [-4.115, 0.716, 22.722], [-18.416, 0.717, 22.695], [-13.646, 0.712, 22.726], [-8.888, 0.711, 22.73], [-4.113, 3.413, 22.724], [-18.414, 3.408, 22.704], [-13.645, 3.411, 22.726], [-8.887, 3.412, 22.731]]}, "structure_relaxed_in_r2scan": {"lattice_angstrom": [[0.0, 5.388, 0.0], [-19.049, 0.0, 0.0], [0.121, -2.559, 42.828]], "species": ["Ir", "Ir", "Ir", "Ir", "Ir", "Ir", "W", "W", "W", "Ir", "W", "Ir", "W", "W", "W", "W", "Ir", "Ir", "W", "Ir", "Ir", "W", "Ir", "W", "W", "Ir", "W", "W", "W", "W", "Ir", "Ir", "S", "S", "S", "S", "Zn", "Zn", "Zn", "Zn", "S", "S", "Zn", "Zn", "S", "S", "Zn", "Zn", "S", "Zn", "S", "S", "S", "S", "S", "Zn", "Zn", "Zn", "S", "Zn", "Zn", "Zn", "Zn", "Zn", "Zn", "Zn", "S", "S", "S", "S", "S", "S", "S", "S", "S", "S", "Zn", "Zn", "Zn", "Zn", "Zn", "S", "S", "S", "S", "S", "Zn", "Zn", "Zn", "Zn", "Zn", "S", "S", "S", "S", "S", "Zn", "Zn", "Zn", "Zn", "Zn", "S", "S", "S", "S", "S", "Zn", "Zn", "Zn", "Zn", "Zn", "S", "S", "S", "S", "S", "Zn", "Zn", "Zn", "Zn", "Zn", "S", "S", "S", "S", "S", "Zn", "Zn", "Zn", "Zn", "Zn", "S", "S", "S", "S", "S", "Zn", "Zn", "Zn", "Zn", "Zn", "S", "S", "S", "S", "S", "Zn", "Zn", "Zn", "Zn", "Zn", "Zn", "Zn", "S", "Zn", "Zn", "S", "S", "Zn", "S", "S", "Zn", "Zn", "S", "S", "S", "S", "S", "S", "Ir", "W", "W", "W", "W", "Ir", "W", "W", "Ir", "W", "W", "Ir", "Ir", "Ir", "Ir", "Ir", "W", "W", "Ir", "Ir", "Ir", "W", "W", "W", "Ir", "W", "Ir", "Ir", "W", "Ir", "W", "Ir", "Ir", "Ir", "Ir", "Ir", "Ir", "Ir", "Ir", "Ir", "W", "W", "W", "W", "W", "W", "W", "W", "W", "W", "W", "W", "W", "W", "W", "W", "Ir", "Ir", "Ir", "Ir", "Ir", "Ir", "Ir", "Ir", "Ir", "Ir", "Ir", "Ir", "Ir", "Ir", "Ir", "Ir", "W", "W", "W", "W", "W", "W", "W", "W"], "cartesian_positions_angstrom": [[-8.278, 4.623, -17.834], [-17.812, 1.933, -17.822], [-13.041, 4.624, -17.788], [-3.498, 4.629, -17.813], [-17.812, 4.614, -17.804], [-8.276, 1.931, -17.791], [-5.886, 0.581, -17.814], [-15.416, 0.585, -17.827], [-15.412, 3.272, -17.823], [-13.014, 1.931, -17.756], [-5.871, 3.277, -17.803], [-3.504, 1.939, -17.796], [-1.136, 3.267, -17.786], [-1.13, 0.58, -17.797], [-10.652, 0.585, -17.748], [-10.655, 3.274, -17.742], [-6.597, 4.618, -15.641], [-16.13, 4.622, -15.661], [-18.487, 0.57, -15.658], [-6.618, 1.933, -15.613], [-16.119, 1.935, -15.616], [-4.298, 0.589, -15.661], [-11.361, 4.623, -15.595], [-13.8, 0.555, -15.595], [-13.788, 3.29, -15.593], [-1.817, 4.582, -15.584], [-9.012, 3.272, -15.614], [-8.99, 0.583, -15.608], [-18.548, 3.306, -15.56], [-4.248, 3.285, -15.576], [-1.88, 1.889, -15.527], [-11.368, 1.928, -15.339], [-5.184, 1.923, -13.743], [-17.621, 1.904, -13.739], [-13.144, 1.906, -13.692], [-9.667, 1.914, -13.691], [-7.99, 4.694, -13.49], [-14.886, 4.707, -13.47], [-3.403, 4.914, -13.398], [-0.358, 4.929, -13.371], [-1.879, 1.354, -13.148], [-11.423, 4.222, -11.586], [-5.636, 2.698, -11.499], [-17.211, 2.691, -11.5], [-7.61, 3.962, -11.402], [-15.237, 3.961, -11.389], [-9.677, 2.791, -11.385], [-13.172, 2.794, -11.386], [-3.778, 4.058, -11.312], [-1.896, 2.689, -11.292], [-0.011, 4.052, -11.297], [-5.716, 1.356, -9.585], [-17.131, 1.356, -9.579], [-9.538, 1.345, -9.577], [-13.311, 1.346, -9.578], [-11.425, 5.333, -9.594], [-7.624, 5.413, -9.55], [-15.224, 5.415, -9.541], [-1.9, 1.353, -9.411], [-3.804, 5.427, -9.453], [-19.044, 5.429, -9.444], [-9.53, 2.686, -7.652], [-13.321, 2.686, -7.652], [-5.732, 2.699, -7.651], [-17.121, 2.701, -7.648], [-1.903, 2.732, -7.55], [-7.629, 4.054, -7.648], [-15.222, 4.053, -7.643], [-11.426, 4.043, -7.642], [-3.826, 4.044, -7.586], [-19.028, 4.043, -7.581], [-13.329, 1.352, -5.732], [-9.525, 1.352, -5.732], [-5.729, 1.358, -5.734], [-1.904, 1.339, -5.69], [-17.127, 1.358, -5.732], [-11.427, -0.006, -5.726], [-7.627, -0.005, -5.721], [-3.826, 0.014, -5.696], [0.018, 0.016, -5.694], [-15.228, -0.003, -5.719], [-11.43, 4.041, -3.81], [-7.62, 4.041, -3.81], [-3.81, 4.041, -3.81], [0.0, 4.041, -3.81], [-15.24, 4.041, -3.81], [-9.525, 2.694, -3.81], [-5.715, 2.694, -3.81], [-1.905, 2.694, -3.81], [-17.144, 2.694, -3.81], [-13.335, 2.694, -3.81], [-9.525, 1.347, -1.905], [-5.715, 1.347, -1.905], [-1.905, 1.347, -1.905], [-17.144, 1.347, -1.905], [-13.335, 1.347, -1.905], [-7.62, 0.0, -1.905], [-3.81, 0.0, -1.905], [0.0, 0.0, -1.905], [-15.24, 0.0, -1.905], [-11.43, 0.0, -1.905], [-7.62, 4.041, 0.0], [-3.81, 4.041, 0.0], [0.0, 4.041, 0.0], [-15.24, 4.041, 0.0], [-11.43, 4.041, 0.0], [-5.715, 2.694, 0.0], [-1.905, 2.694, 0.0], [-17.144, 2.694, 0.0], [-13.335, 2.694, 0.0], [-9.525, 2.694, 0.0], [-5.715, 1.347, 1.905], [-1.905, 1.347, 1.905], [-17.144, 1.347, 1.905], [-13.335, 1.347, 1.905], [-9.525, 1.347, 1.905], [-3.81, 0.0, 1.905], [0.0, 0.0, 1.905], [-15.24, 0.0, 1.905], [-11.43, 0.0, 1.905], [-7.62, 0.0, 1.905], [-3.81, 4.041, 3.81], [0.0, 4.041, 3.81], [-15.24, 4.041, 3.81], [-11.43, 4.041, 3.81], [-7.62, 4.041, 3.81], [-1.905, 2.694, 3.81], [-17.144, 2.694, 3.81], [-13.335, 2.694, 3.81], [-9.525, 2.694, 3.81], [-5.715, 2.694, 3.81], [-1.909, 1.352, 5.722], [-17.163, 1.361, 5.732], [-13.349, 1.34, 5.696], [-9.518, 1.33, 5.653], [-5.697, 1.348, 5.726], [-0.017, -0.002, 5.725], [-15.257, 0.013, 5.688], [-11.431, 0.003, 5.697], [-7.606, -0.004, 5.733], [-3.802, -0.013, 5.732], [-11.454, 4.012, 7.573], [-7.579, 4.016, 7.635], [-3.782, 4.049, 7.67], [-0.042, 4.057, 7.658], [-15.269, 4.028, 7.59], [-9.502, 2.706, 7.54], [-5.681, 2.705, 7.629], [-17.203, 2.738, 7.629], [-13.349, 2.68, 7.608], [-1.91, 2.639, 7.675], [-11.524, 0.268, 9.176], [-3.645, 0.128, 9.463], [-9.527, 1.281, 9.284], [-0.169, 5.477, 9.486], [-7.68, 5.411, 9.504], [-17.187, 1.289, 9.481], [-5.684, 1.298, 9.514], [-15.148, 5.656, 9.163], [-13.362, 1.515, 9.574], [-1.891, 1.545, 9.676], [-17.409, 1.969, 11.628], [-5.295, 2.035, 11.61], [-15.286, 3.483, 11.951], [-0.021, 4.706, 11.842], [-3.521, 4.713, 11.854], [-7.841, 4.774, 11.86], [-12.538, 4.872, 11.995], [-9.988, 2.156, 11.988], [-1.72, 4.747, 13.493], [-13.555, 3.417, 13.65], [-8.871, 0.754, 13.599], [-8.849, 3.429, 13.64], [-18.403, 0.676, 13.776], [-1.724, 2.047, 13.754], [-13.611, 0.733, 13.764], [-18.428, 3.386, 13.785], [-15.993, 4.754, 13.791], [-4.153, 3.369, 13.757], [-4.134, 0.706, 13.768], [-6.465, 2.076, 13.836], [-6.482, 4.775, 13.825], [-15.961, 2.072, 13.753], [-11.157, 4.784, 13.886], [-11.246, 2.087, 13.891], [-1.006, 0.716, 15.905], [-1.002, 3.408, 15.899], [-12.949, 4.763, 15.939], [-8.167, 2.068, 15.933], [-17.681, 4.754, 15.966], [-15.279, 3.419, 15.989], [-5.77, 3.425, 16.007], [-5.771, 0.717, 16.006], [-3.369, 4.756, 15.919], [-15.286, 0.72, 16.047], [-12.93, 2.072, 15.99], [-8.183, 4.764, 15.988], [-10.51, 0.725, 16.06], [-3.397, 2.063, 15.957], [-10.512, 3.421, 16.05], [-17.664, 2.054, 15.972], [-1.716, 2.064, 18.202], [-16.021, 2.066, 18.235], [-11.261, 2.07, 18.288], [-6.493, 2.066, 18.255], [-1.724, 4.756, 18.201], [-16.022, 4.756, 18.217], [-11.266, 4.762, 18.236], [-6.482, 4.761, 18.24], [-4.111, 0.716, 18.236], [-18.418, 0.715, 18.252], [-13.642, 0.724, 18.245], [-8.87, 0.722, 18.248], [-4.115, 3.414, 18.231], [-18.418, 3.407, 18.242], [-13.645, 3.415, 18.272], [-8.87, 3.416, 18.246], [-1.01, 0.718, 20.463], [-15.291, 0.716, 20.496], [-10.53, 0.722, 20.527], [-5.758, 0.722, 20.512], [-1.008, 3.407, 20.477], [-15.292, 3.409, 20.498], [-10.528, 3.408, 20.534], [-5.76, 3.412, 20.511], [-3.388, 2.066, 20.478], [-17.682, 2.063, 20.491], [-12.926, 2.067, 20.529], [-8.158, 2.066, 20.514], [-3.385, 4.757, 20.485], [-17.681, 4.756, 20.49], [-12.916, 4.76, 20.517], [-8.149, 4.761, 20.502], [-1.717, 2.063, 22.751], [-16.016, 2.066, 22.749], [-11.24, 2.065, 22.792], [-6.489, 2.064, 22.767], [-1.717, 4.76, 22.767], [-16.018, 4.761, 22.762], [-11.258, 4.76, 22.793], [-6.49, 4.761, 22.77], [-4.111, 0.716, 22.732], [-18.415, 0.716, 22.736], [-13.642, 0.716, 22.77], [-8.888, 0.719, 22.749], [-4.112, 3.417, 22.747], [-18.41, 3.413, 22.752], [-13.641, 3.416, 22.766], [-8.884, 3.416, 22.747]]}}], "notes_on_the_results": {"notes": ["in cells 1, 2, 3 and 4 the two interfaces together are rich in the semiconductor's anions, as the search could choose among a face's endings and add atoms; a real contact with fewer to draw on could have another barrier", "the chemical potentials given are in the middle of the range that the two crystals allow; the search could add or remove atoms at those, as if from a reservoir, and the interface energy includes what that gained; had the two crystals been their only source, with pure elements left over, the same cells would give about 2.4 J/m², or less if those elements reacted in turn", "the calculated gap is 0.2 to 0.4 eV narrower than the measured one"]}, "run_times": ["structure search with the learned potential PET-MAD, 8 runs (168 to 249 atoms): 734 to 1,311 s each on 16 vCPUs (AMD EPYC, Intel Xeon).", "r²SCAN relaxation in our DFT code (189 atoms): 642 s on 16 vCPUs (Intel Xeon).", "r²SCAN single point in our DFT code (189 atoms): 1,705 s on 16 vCPUs (Intel Xeon).", "r²SCAN relaxation in our DFT code, 3 runs (232 to 249 atoms): 709 to 818 s each on 60 vCPUs (AMD EPYC).", "r²SCAN single point in our DFT code, 3 runs (232 to 249 atoms): 274 to 584 s each on 60 vCPUs (AMD EPYC)."]}